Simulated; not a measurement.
{"series": "A film of a tetragonal (P4mm) perovskite-type crystal (001), 16 cation planes thick, ending in BO₂ below and AO above, at the polar bulk's lattice, between Pt(001) electrodes", "what_changes": "the film", "about": "These values are gathered from the members' own records, and the series may have further members that aren't given here. A pair of members is compared in the methods that have both. The methods disagree on it if two put it in opposite orders, each by more than any stated margin, and it's otherwise too close to tell if one is within that margin. Signs are counted likewise. A percentage is null where the mean size is within the margin. Agreement between methods doesn't show that they're right.", "quantities": [{"quantity": "the electron barrier at the top electrode, with the polarisation pointing towards it, with HSE06's band edges, in eV", "methods_and_checks": ["Each is a shorted, periodic stack at 0 K, relaxed in r²SCAN+rVV10 in VASP from one domain, with interfaces that the learned potential PET-MAD proposed. The other methods are single points on that structure. The electrodes are strained onto the film, by amounts and in cells that can differ between members. An alloy is one ordered arrangement. A stack with an electrode of pure Fe, Co or Ni has collinear spin, and any other has no spin, even if it's magnetic. A barrier is the distance from the Fermi level to the film's band edge, extrapolated to its outermost cations along the straight line of the electrostatic potential at its middle's atoms, whose slope is the field. In a polar (001) fluorite that line is fitted with a tail from each face, which falls to 31% a plane, so its field is the one that the middle would have without the faces' distortions. The values with HSE06's edges are r²SCAN+rVV10's, moved by HSE06's shift of the edge in the film's bulk, so for one bulk their changes are r²SCAN+rVV10's own. These ideal interfaces miss our marks against measured ones, which are rough, oxidised and full of defects. Our 52 barriers with HSE06's edges are a mean of 0.6 eV (28%) off, counting three that we couldn't calculate as wholly wrong, and their changes between electrodes 0.47 eV (94%), with 71% of signs right. In GaN the Fermi level always came out too near the valence band, by up to 1.2 eV. In our own tests, HSE06 in the whole stack differed from its edges alone by a mean of 0.15 eV, and by up to 0.7 (25%). An electrode twice as thick moved two stacks' barriers by up to 0.07 eV (3%), and Quantum ESPRESSO matched VASP's PBEsol barriers to a mean of 0.01 eV (under 1%). Faces of nearly the same energy can have very different barriers, and the search can miss a lower one. Between HfO₂, Hf₀.₅Zr₀.₅O₂ and ZrO₂ on one electrode, beyond the usual shift between those films, 30% of the barriers differed by over 0.25 eV (14% of their mean), and the worst by 2.5 eV, which can reverse the change on switching. So such a difference may come from the face that was found, and not from the film or electrode."], "members": [{"member": "BaTiO₃", "note": "Its cell has 16 Å², with an electrode strained by up to 1%. Polarised downwards: Its polarisation reversed. It has doubts on a band edge that may pin a lower method.", "HSE06's edges on r²SCAN+rVV10's line-up": 1.46}, {"member": "KNbO₃", "note": "Its cell has 16 Å², with an electrode strained by up to 1%. Polarised downwards: Its polarisation reversed. It has doubts on the k-mesh and carriers that may spill into the film in r²SCAN+rVV10.", "HSE06's edges on r²SCAN+rVV10's line-up": 0.27}, {"member": "PbTiO₃", "note": "Its cell has 15 Å², with an electrode strained by up to 1%. It has doubts on the k-mesh and carriers that may spill into the film in r²SCAN+rVV10.", "HSE06's edges on r²SCAN+rVV10's line-up": 1.47}, {"member": "PbZr₀.₅Ti₀.₅O₃", "note": "Its cell has 32 Å², with an electrode strained by up to 1%. It has no rotation axis, so its faces can slide as they relax. It has doubts on the k-mesh.", "HSE06's edges on r²SCAN+rVV10's line-up": 1.54}]}, {"quantity": "the electron barrier at the top electrode, with the polarisation pointing towards it, in eV", "methods_and_checks": ["Each is a shorted, periodic stack at 0 K, relaxed in r²SCAN+rVV10 in VASP from one domain, with interfaces that the learned potential PET-MAD proposed. The other methods are single points on that structure. The electrodes are strained onto the film, by amounts and in cells that can differ between members. An alloy is one ordered arrangement. A stack with an electrode of pure Fe, Co or Ni has collinear spin, and any other has no spin, even if it's magnetic. A barrier is the distance from the Fermi level to the film's band edge, extrapolated to its outermost cations along the straight line of the electrostatic potential at its middle's atoms, whose slope is the field. In a polar (001) fluorite that line is fitted with a tail from each face, which falls to 31% a plane, so its field is the one that the middle would have without the faces' distortions. These ideal interfaces miss our marks against measured ones, which are rough, oxidised and full of defects. Our 52 barriers with HSE06's edges are a mean of 0.6 eV (28%) off, counting three that we couldn't calculate as wholly wrong, and their changes between electrodes 0.47 eV (94%), with 71% of signs right. In GaN the Fermi level always came out too near the valence band, by up to 1.2 eV. In our own tests, HSE06 in the whole stack differed from its edges alone by a mean of 0.15 eV, and by up to 0.7 (25%). An electrode twice as thick moved two stacks' barriers by up to 0.07 eV (3%), and Quantum ESPRESSO matched VASP's PBEsol barriers to a mean of 0.01 eV (under 1%). Faces of nearly the same energy can have very different barriers, and the search can miss a lower one. Between HfO₂, Hf₀.₅Zr₀.₅O₂ and ZrO₂ on one electrode, beyond the usual shift between those films, 30% of the barriers differed by over 0.25 eV (14% of their mean), and the worst by 2.5 eV, which can reverse the change on switching. So such a difference may come from the face that was found, and not from the film or electrode."], "members": [{"member": "BaTiO₃", "note": "Its cell has 16 Å², with an electrode strained by up to 1%. Polarised downwards: Its polarisation reversed. It has doubts on a band edge that may pin a lower method.", "r²SCAN+rVV10": 1.07, "PBEsol": 0.86, "LDA": 0.77, "RPBE": 0.9, "TASK": 1.28}, {"member": "KNbO₃", "note": "Its cell has 16 Å², with an electrode strained by up to 1%. Polarised downwards: Its polarisation reversed. It has doubts on the k-mesh and carriers that may spill into the film in r²SCAN+rVV10.", "r²SCAN+rVV10": 0.05, "PBEsol": -0.1, "LDA": -0.11, "RPBE": -0.05, "TASK": 0.22}, {"member": "PbTiO₃", "note": "Its cell has 15 Å², with an electrode strained by up to 1%. It has doubts on the k-mesh and carriers that may spill into the film in r²SCAN+rVV10.", "r²SCAN+rVV10": 0.94, "PBEsol": 0.76, "LDA": 0.69, "RPBE": 0.78, "TASK": 1.12}, {"member": "PbZr₀.₅Ti₀.₅O₃", "note": "Its cell has 32 Å², with an electrode strained by up to 1%. It has no rotation axis, so its faces can slide as they relax. It has doubts on the k-mesh.", "r²SCAN+rVV10": 1.23, "PBEsol": 1.01, "LDA": 0.94, "RPBE": 1.03, "TASK": 1.46}], "agreement": {"margin": 0.05, "all methods": {"on_each_member's_sign": {"agree": 3, "disagree": 1}, "on_each_pair's_order": {"agree": 6, "disagree": 0}}, "PBEsol against r²SCAN+rVV10": {"on_each_member's_sign": {"agree": 3, "disagree": 0, "too_close_to_tell": 1}, "on_each_pair's_order": {"agree": 6, "disagree": 0}, "mean_difference": -0.19, "mean_absolute_difference_as_percent_of_the_mean_size": 23.1, "mean_absolute_difference_in_changes_between_members_as_percent_of_their_mean_size": 6.5}, "LDA against r²SCAN+rVV10": {"on_each_member's_sign": {"agree": 3, "disagree": 0, "too_close_to_tell": 1}, "on_each_pair's_order": {"agree": 6, "disagree": 0}, "mean_difference": -0.25, "mean_absolute_difference_as_percent_of_the_mean_size": 30.4, "mean_absolute_difference_in_changes_between_members_as_percent_of_their_mean_size": 12.5}, "RPBE against r²SCAN+rVV10": {"on_each_member's_sign": {"agree": 3, "disagree": 0, "too_close_to_tell": 1}, "on_each_pair's_order": {"agree": 6, "disagree": 0}, "mean_difference": -0.157, "mean_absolute_difference_as_percent_of_the_mean_size": 19.1, "mean_absolute_difference_in_changes_between_members_as_percent_of_their_mean_size": 8.4}, "TASK against r²SCAN+rVV10": {"on_each_member's_sign": {"agree": 3, "disagree": 0, "too_close_to_tell": 1}, "on_each_pair's_order": {"agree": 6, "disagree": 0}, "mean_difference": 0.198, "mean_absolute_difference_as_percent_of_the_mean_size": 24.0, "mean_absolute_difference_in_changes_between_members_as_percent_of_their_mean_size": 5.7}}}, {"quantity": "the upward polarisation in the film's middle, as a share of the bulk's at the same strain, after relaxing from the upward state", "methods_and_checks": ["Each is a shorted, periodic stack at 0 K, relaxed in r²SCAN+rVV10 in VASP from one domain, with interfaces that the learned potential PET-MAD proposed. The other methods are single points on that structure. The electrodes are strained onto the film, by amounts and in cells that can differ between members. An alloy is one ordered arrangement. A stack with an electrode of pure Fe, Co or Ni has collinear spin, and any other has no spin, even if it's magnetic. The barriers' changes on switching also miss our mark. Eight are a mean of 0.7 eV (130%) from measured ones, which is worse than guessing no change. SrRuO₃'s screening length on BaTiO₃ is 2.1 and 3.4 times two measured ones. An electrode twice as thick moved two stacks' changes by 0.05 eV (14 and 10%). Faces of nearly the same energy can have very different barriers, and the search can miss a lower one. Between HfO₂, Hf₀.₅Zr₀.₅O₂ and ZrO₂ on one electrode, beyond the usual shift between those films, 30% of the barriers differed by over 0.25 eV (14% of their mean), and the worst by 2.5 eV, which can reverse the change on switching. So such a difference may come from the face that was found, and not from the film or electrode."], "members": [{"member": "BaTiO₃", "note": "Its cell has 16 Å², with an electrode strained by up to 1%. Polarised downwards: Its polarisation reversed. It has doubts on a band edge that may pin a lower method.", "r²SCAN+rVV10": 1.14}, {"member": "KNbO₃", "note": "Its cell has 16 Å², with an electrode strained by up to 1%. Polarised downwards: Its polarisation reversed. It has doubts on the k-mesh and carriers that may spill into the film in r²SCAN+rVV10.", "r²SCAN+rVV10": 0.99}, {"member": "PbTiO₃", "note": "Its cell has 15 Å², with an electrode strained by up to 1%. It has doubts on the k-mesh and carriers that may spill into the film in r²SCAN+rVV10.", "r²SCAN+rVV10": 1.01}, {"member": "PbZr₀.₅Ti₀.₅O₃", "note": "Its cell has 32 Å², with an electrode strained by up to 1%. It has no rotation axis, so its faces can slide as they relax. It has doubts on the k-mesh.", "r²SCAN+rVV10": 0.99}]}, {"quantity": "the downward polarisation in the film's middle, as a share of the bulk's at the same strain, after relaxing from the downward state", "methods_and_checks": ["Each is a shorted, periodic stack at 0 K, relaxed in r²SCAN+rVV10 in VASP from one domain, with interfaces that the learned potential PET-MAD proposed. The other methods are single points on that structure. The electrodes are strained onto the film, by amounts and in cells that can differ between members. An alloy is one ordered arrangement. A stack with an electrode of pure Fe, Co or Ni has collinear spin, and any other has no spin, even if it's magnetic. The barriers' changes on switching also miss our mark. Eight are a mean of 0.7 eV (130%) from measured ones, which is worse than guessing no change. SrRuO₃'s screening length on BaTiO₃ is 2.1 and 3.4 times two measured ones. An electrode twice as thick moved two stacks' changes by 0.05 eV (14 and 10%). Faces of nearly the same energy can have very different barriers, and the search can miss a lower one. Between HfO₂, Hf₀.₅Zr₀.₅O₂ and ZrO₂ on one electrode, beyond the usual shift between those films, 30% of the barriers differed by over 0.25 eV (14% of their mean), and the worst by 2.5 eV, which can reverse the change on switching. So such a difference may come from the face that was found, and not from the film or electrode."], "members": [{"member": "BaTiO₃", "note": "Its cell has 16 Å², with an electrode strained by up to 1%. Polarised downwards: Its polarisation reversed. It has doubts on a band edge that may pin a lower method.", "r²SCAN+rVV10": -1.13}, {"member": "KNbO₃", "note": "Its cell has 16 Å², with an electrode strained by up to 1%. Polarised downwards: Its polarisation reversed. It has doubts on the k-mesh and carriers that may spill into the film in r²SCAN+rVV10.", "r²SCAN+rVV10": -1.0}, {"member": "PbTiO₃", "note": "Its cell has 15 Å², with an electrode strained by up to 1%. It has doubts on the k-mesh and carriers that may spill into the film in r²SCAN+rVV10.", "r²SCAN+rVV10": 0.8}, {"member": "PbZr₀.₅Ti₀.₅O₃", "note": "Its cell has 32 Å², with an electrode strained by up to 1%. It has no rotation axis, so its faces can slide as they relax. It has doubts on the k-mesh.", "r²SCAN+rVV10": 0.91}]}, {"quantity": "the electron barrier at the top electrode, with the polarisation pointing away from it, with HSE06's band edges, in eV", "methods_and_checks": ["Each is a shorted, periodic stack at 0 K, relaxed in r²SCAN+rVV10 in VASP from one domain, with interfaces that the learned potential PET-MAD proposed. The other methods are single points on that structure. The electrodes are strained onto the film, by amounts and in cells that can differ between members. An alloy is one ordered arrangement. A stack with an electrode of pure Fe, Co or Ni has collinear spin, and any other has no spin, even if it's magnetic. A barrier is the distance from the Fermi level to the film's band edge, extrapolated to its outermost cations along the straight line of the electrostatic potential at its middle's atoms, whose slope is the field. In a polar (001) fluorite that line is fitted with a tail from each face, which falls to 31% a plane, so its field is the one that the middle would have without the faces' distortions. The values with HSE06's edges are r²SCAN+rVV10's, moved by HSE06's shift of the edge in the film's bulk, so for one bulk their changes are r²SCAN+rVV10's own. These ideal interfaces miss our marks against measured ones, which are rough, oxidised and full of defects. Our 52 barriers with HSE06's edges are a mean of 0.6 eV (28%) off, counting three that we couldn't calculate as wholly wrong, and their changes between electrodes 0.47 eV (94%), with 71% of signs right. In GaN the Fermi level always came out too near the valence band, by up to 1.2 eV. In our own tests, HSE06 in the whole stack differed from its edges alone by a mean of 0.15 eV, and by up to 0.7 (25%). An electrode twice as thick moved two stacks' barriers by up to 0.07 eV (3%), and Quantum ESPRESSO matched VASP's PBEsol barriers to a mean of 0.01 eV (under 1%). Faces of nearly the same energy can have very different barriers, and the search can miss a lower one. Between HfO₂, Hf₀.₅Zr₀.₅O₂ and ZrO₂ on one electrode, beyond the usual shift between those films, 30% of the barriers differed by over 0.25 eV (14% of their mean), and the worst by 2.5 eV, which can reverse the change on switching. So such a difference may come from the face that was found, and not from the film or electrode."], "members": [{"member": "PbTiO₃", "note": "Its cell has 15 Å², with an electrode strained by up to 1%. It has doubts on the k-mesh and carriers that may spill into the film in r²SCAN+rVV10.", "HSE06's edges on r²SCAN+rVV10's line-up": 1.71}, {"member": "PbZr₀.₅Ti₀.₅O₃", "note": "Its cell has 32 Å², with an electrode strained by up to 1%. It has no rotation axis, so its faces can slide as they relax. It has doubts on the k-mesh.", "HSE06's edges on r²SCAN+rVV10's line-up": 2.32}]}, {"quantity": "the electron barrier at the top electrode, with the polarisation pointing away from it, in eV", "methods_and_checks": ["Each is a shorted, periodic stack at 0 K, relaxed in r²SCAN+rVV10 in VASP from one domain, with interfaces that the learned potential PET-MAD proposed. The other methods are single points on that structure. The electrodes are strained onto the film, by amounts and in cells that can differ between members. An alloy is one ordered arrangement. A stack with an electrode of pure Fe, Co or Ni has collinear spin, and any other has no spin, even if it's magnetic. A barrier is the distance from the Fermi level to the film's band edge, extrapolated to its outermost cations along the straight line of the electrostatic potential at its middle's atoms, whose slope is the field. In a polar (001) fluorite that line is fitted with a tail from each face, which falls to 31% a plane, so its field is the one that the middle would have without the faces' distortions. These ideal interfaces miss our marks against measured ones, which are rough, oxidised and full of defects. Our 52 barriers with HSE06's edges are a mean of 0.6 eV (28%) off, counting three that we couldn't calculate as wholly wrong, and their changes between electrodes 0.47 eV (94%), with 71% of signs right. In GaN the Fermi level always came out too near the valence band, by up to 1.2 eV. In our own tests, HSE06 in the whole stack differed from its edges alone by a mean of 0.15 eV, and by up to 0.7 (25%). An electrode twice as thick moved two stacks' barriers by up to 0.07 eV (3%), and Quantum ESPRESSO matched VASP's PBEsol barriers to a mean of 0.01 eV (under 1%). Faces of nearly the same energy can have very different barriers, and the search can miss a lower one. Between HfO₂, Hf₀.₅Zr₀.₅O₂ and ZrO₂ on one electrode, beyond the usual shift between those films, 30% of the barriers differed by over 0.25 eV (14% of their mean), and the worst by 2.5 eV, which can reverse the change on switching. So such a difference may come from the face that was found, and not from the film or electrode."], "members": [{"member": "PbTiO₃", "note": "Its cell has 15 Å², with an electrode strained by up to 1%. It has doubts on the k-mesh and carriers that may spill into the film in r²SCAN+rVV10.", "r²SCAN+rVV10": 1.19, "PBEsol": 0.98, "LDA": 0.94, "RPBE": 1.02, "TASK": 1.45}, {"member": "PbZr₀.₅Ti₀.₅O₃", "note": "Its cell has 32 Å², with an electrode strained by up to 1%. It has no rotation axis, so its faces can slide as they relax. It has doubts on the k-mesh.", "r²SCAN+rVV10": 2.02, "PBEsol": 1.73, "LDA": 1.68, "RPBE": 1.79, "TASK": 2.4}], "agreement": {"margin": 0.05, "all methods": {"on_each_member's_sign": {"agree": 2, "disagree": 0}, "on_each_pair's_order": {"agree": 1, "disagree": 0}}, "PBEsol against r²SCAN+rVV10": {"on_each_member's_sign": {"agree": 2, "disagree": 0}, "on_each_pair's_order": {"agree": 1, "disagree": 0}, "mean_difference": -0.25, "mean_absolute_difference_as_percent_of_the_mean_size": 15.6, "mean_absolute_difference_in_changes_between_members_as_percent_of_their_mean_size": 9.6}, "LDA against r²SCAN+rVV10": {"on_each_member's_sign": {"agree": 2, "disagree": 0}, "on_each_pair's_order": {"agree": 1, "disagree": 0}, "mean_difference": -0.295, "mean_absolute_difference_as_percent_of_the_mean_size": 18.4, "mean_absolute_difference_in_changes_between_members_as_percent_of_their_mean_size": 10.8}, "RPBE against r²SCAN+rVV10": {"on_each_member's_sign": {"agree": 2, "disagree": 0}, "on_each_pair's_order": {"agree": 1, "disagree": 0}, "mean_difference": -0.2, "mean_absolute_difference_as_percent_of_the_mean_size": 12.5, "mean_absolute_difference_in_changes_between_members_as_percent_of_their_mean_size": 7.2}, "TASK against r²SCAN+rVV10": {"on_each_member's_sign": {"agree": 2, "disagree": 0}, "on_each_pair's_order": {"agree": 1, "disagree": 0}, "mean_difference": 0.32, "mean_absolute_difference_as_percent_of_the_mean_size": 19.9, "mean_absolute_difference_in_changes_between_members_as_percent_of_their_mean_size": 14.5}}}, {"quantity": "the top electrode's electron barrier with the polarisation pointing away from it, less that with it pointing towards it, in eV", "methods_and_checks": ["Each is a shorted, periodic stack at 0 K, relaxed in r²SCAN+rVV10 in VASP from one domain, with interfaces that the learned potential PET-MAD proposed. The other methods are single points on that structure. The electrodes are strained onto the film, by amounts and in cells that can differ between members. An alloy is one ordered arrangement. A stack with an electrode of pure Fe, Co or Ni has collinear spin, and any other has no spin, even if it's magnetic. A barrier is the distance from the Fermi level to the film's band edge, extrapolated to its outermost cations along the straight line of the electrostatic potential at its middle's atoms, whose slope is the field. In a polar (001) fluorite that line is fitted with a tail from each face, which falls to 31% a plane, so its field is the one that the middle would have without the faces' distortions. A cubic electrode on a perovskite starts from one registry in both polarities, and otherwise each polarity has its own lowest interfaces. A change in their bonding can outweigh the imperfect screening, and reverse the sign. The barriers' changes on switching also miss our mark. Eight are a mean of 0.7 eV (130%) from measured ones, which is worse than guessing no change. SrRuO₃'s screening length on BaTiO₃ is 2.1 and 3.4 times two measured ones. An electrode twice as thick moved two stacks' changes by 0.05 eV (14 and 10%). Faces of nearly the same energy can have very different barriers, and the search can miss a lower one. Between HfO₂, Hf₀.₅Zr₀.₅O₂ and ZrO₂ on one electrode, beyond the usual shift between those films, 30% of the barriers differed by over 0.25 eV (14% of their mean), and the worst by 2.5 eV, which can reverse the change on switching. So such a difference may come from the face that was found, and not from the film or electrode."], "members": [{"member": "PbTiO₃", "note": "Its cell has 15 Å², with an electrode strained by up to 1%. It has doubts on the k-mesh and carriers that may spill into the film in r²SCAN+rVV10.", "r²SCAN+rVV10": 0.24, "PBEsol": 0.23, "LDA": 0.25, "RPBE": 0.25, "TASK": 0.32}, {"member": "PbZr₀.₅Ti₀.₅O₃", "note": "Its cell has 32 Å², with an electrode strained by up to 1%. It has no rotation axis, so its faces can slide as they relax. It has doubts on the k-mesh.", "r²SCAN+rVV10": 0.78, "PBEsol": 0.72, "LDA": 0.74, "RPBE": 0.76, "TASK": 0.93}], "agreement": {"margin": 0.05, "all methods": {"on_each_member's_sign": {"agree": 2, "disagree": 0}, "on_each_pair's_order": {"agree": 1, "disagree": 0}}, "PBEsol against r²SCAN+rVV10": {"on_each_member's_sign": {"agree": 2, "disagree": 0}, "on_each_pair's_order": {"agree": 1, "disagree": 0}, "mean_difference": -0.035, "mean_absolute_difference_as_percent_of_the_mean_size": 6.9, "mean_absolute_difference_in_changes_between_members_as_percent_of_their_mean_size": 9.3}, "LDA against r²SCAN+rVV10": {"on_each_member's_sign": {"agree": 2, "disagree": 0}, "on_each_pair's_order": {"agree": 1, "disagree": 0}, "mean_difference": -0.015, "mean_absolute_difference_as_percent_of_the_mean_size": 4.9, "mean_absolute_difference_in_changes_between_members_as_percent_of_their_mean_size": 9.3}, "RPBE against r²SCAN+rVV10": {"on_each_member's_sign": {"agree": 2, "disagree": 0}, "on_each_pair's_order": {"agree": 1, "disagree": 0}, "mean_difference": -0.005, "mean_absolute_difference_as_percent_of_the_mean_size": 2.9, "mean_absolute_difference_in_changes_between_members_as_percent_of_their_mean_size": 5.6}, "TASK against r²SCAN+rVV10": {"on_each_member's_sign": {"agree": 2, "disagree": 0}, "on_each_pair's_order": {"agree": 1, "disagree": 0}, "mean_difference": 0.115, "mean_absolute_difference_as_percent_of_the_mean_size": 22.5, "mean_absolute_difference_in_changes_between_members_as_percent_of_their_mean_size": 13.0}}}, {"quantity": "the top electrode's effective screening length, in Å", "methods_and_checks": ["Each is a shorted, periodic stack at 0 K, relaxed in r²SCAN+rVV10 in VASP from one domain, with interfaces that the learned potential PET-MAD proposed. The other methods are single points on that structure. The electrodes are strained onto the film, by amounts and in cells that can differ between members. An alloy is one ordered arrangement. A stack with an electrode of pure Fe, Co or Ni has collinear spin, and any other has no spin, even if it's magnetic. A barrier is the distance from the Fermi level to the film's band edge, extrapolated to its outermost cations along the straight line of the electrostatic potential at its middle's atoms, whose slope is the field. In a polar (001) fluorite that line is fitted with a tail from each face, which falls to 31% a plane, so its field is the one that the middle would have without the faces' distortions. The effective screening length is ε₀ times the barrier's change on switching, over the displacement field's. A cubic electrode on a perovskite starts from one registry in both polarities, and otherwise each polarity has its own lowest interfaces. A change in their bonding can outweigh the imperfect screening, and reverse the sign. The barriers' changes on switching also miss our mark. Eight are a mean of 0.7 eV (130%) from measured ones, which is worse than guessing no change. SrRuO₃'s screening length on BaTiO₃ is 2.1 and 3.4 times two measured ones. An electrode twice as thick moved two stacks' changes by 0.05 eV (14 and 10%). Faces of nearly the same energy can have very different barriers, and the search can miss a lower one. Between HfO₂, Hf₀.₅Zr₀.₅O₂ and ZrO₂ on one electrode, beyond the usual shift between those films, 30% of the barriers differed by over 0.25 eV (14% of their mean), and the worst by 2.5 eV, which can reverse the change on switching. So such a difference may come from the face that was found, and not from the film or electrode."], "members": [{"member": "PbTiO₃", "note": "Its cell has 15 Å², with an electrode strained by up to 1%. It has doubts on the k-mesh and carriers that may spill into the film in r²SCAN+rVV10.", "r²SCAN+rVV10": 0.013}, {"member": "PbZr₀.₅Ti₀.₅O₃", "note": "Its cell has 32 Å², with an electrode strained by up to 1%. It has no rotation axis, so its faces can slide as they relax. It has doubts on the k-mesh.", "r²SCAN+rVV10": 0.044}]}, {"quantity": "the built-in voltage, as the top's electron barrier less the bottom's at no displacement field, in V", "methods_and_checks": ["Each is a shorted, periodic stack at 0 K, relaxed in r²SCAN+rVV10 in VASP from one domain, with interfaces that the learned potential PET-MAD proposed. The other methods are single points on that structure. The electrodes are strained onto the film, by amounts and in cells that can differ between members. An alloy is one ordered arrangement. A stack with an electrode of pure Fe, Co or Ni has collinear spin, and any other has no spin, even if it's magnetic. A barrier is the distance from the Fermi level to the film's band edge, extrapolated to its outermost cations along the straight line of the electrostatic potential at its middle's atoms, whose slope is the field. In a polar (001) fluorite that line is fitted with a tail from each face, which falls to 31% a plane, so its field is the one that the middle would have without the faces' distortions. The four built-in voltages that we checked against measurements were a mean of 1.3 V (about 190%) off, and two had the wrong sign. Faces of nearly the same energy can have very different barriers, and the search can miss a lower one. Between HfO₂, Hf₀.₅Zr₀.₅O₂ and ZrO₂ on one electrode, beyond the usual shift between those films, 30% of the barriers differed by over 0.25 eV (14% of their mean), and the worst by 2.5 eV, which can reverse the change on switching. So such a difference may come from the face that was found, and not from the film or electrode."], "members": [{"member": "PbTiO₃", "note": "Its cell has 15 Å², with an electrode strained by up to 1%. It has doubts on the k-mesh and carriers that may spill into the film in r²SCAN+rVV10.", "r²SCAN+rVV10": 0.6, "PBEsol": 0.57, "LDA": 0.56, "RPBE": 0.57, "TASK": 0.65}, {"member": "PbZr₀.₅Ti₀.₅O₃", "note": "Its cell has 32 Å², with an electrode strained by up to 1%. It has no rotation axis, so its faces can slide as they relax. It has doubts on the k-mesh.", "r²SCAN+rVV10": 0.45, "PBEsol": 0.44, "LDA": 0.43, "RPBE": 0.43, "TASK": 0.5}], "agreement": {"margin": 0.05, "all methods": {"on_each_member's_sign": {"agree": 2, "disagree": 0}, "on_each_pair's_order": {"agree": 1, "disagree": 0}}, "PBEsol against r²SCAN+rVV10": {"on_each_member's_sign": {"agree": 2, "disagree": 0}, "on_each_pair's_order": {"agree": 1, "disagree": 0}, "mean_difference": -0.02, "mean_absolute_difference_as_percent_of_the_mean_size": 3.8, "mean_absolute_difference_in_changes_between_members_as_percent_of_their_mean_size": 13.3}, "LDA against r²SCAN+rVV10": {"on_each_member's_sign": {"agree": 2, "disagree": 0}, "on_each_pair's_order": {"agree": 1, "disagree": 0}, "mean_difference": -0.03, "mean_absolute_difference_as_percent_of_the_mean_size": 5.7, "mean_absolute_difference_in_changes_between_members_as_percent_of_their_mean_size": 13.3}, "RPBE against r²SCAN+rVV10": {"on_each_member's_sign": {"agree": 2, "disagree": 0}, "on_each_pair's_order": {"agree": 1, "disagree": 0}, "mean_difference": -0.025, "mean_absolute_difference_as_percent_of_the_mean_size": 4.8, "mean_absolute_difference_in_changes_between_members_as_percent_of_their_mean_size": 6.7}, "TASK against r²SCAN+rVV10": {"on_each_member's_sign": {"agree": 2, "disagree": 0}, "on_each_pair's_order": {"agree": 1, "disagree": 0}, "mean_difference": 0.05, "mean_absolute_difference_as_percent_of_the_mean_size": 9.5, "mean_absolute_difference_in_changes_between_members_as_percent_of_their_mean_size": 0.0}}}, {"quantity": "the energy polarised upwards less downwards, in J/m²", "methods_and_checks": ["Each is a shorted, periodic stack at 0 K, relaxed in r²SCAN+rVV10 in VASP from one domain, with interfaces that the learned potential PET-MAD proposed. The other methods are single points on that structure. The electrodes are strained onto the film, by amounts and in cells that can differ between members. An alloy is one ordered arrangement. A stack with an electrode of pure Fe, Co or Ni has collinear spin, and any other has no spin, even if it's magnetic. These energies have no measured values to be checked against. Faces of nearly the same energy can have very different barriers, and the search can miss a lower one. Between HfO₂, Hf₀.₅Zr₀.₅O₂ and ZrO₂ on one electrode, beyond the usual shift between those films, 30% of the barriers differed by over 0.25 eV (14% of their mean), and the worst by 2.5 eV, which can reverse the change on switching. So such a difference may come from the face that was found, and not from the film or electrode."], "members": [{"member": "PbTiO₃", "note": "Its cell has 15 Å², with an electrode strained by up to 1%. It has doubts on the k-mesh and carriers that may spill into the film in r²SCAN+rVV10.", "r²SCAN+rVV10": -1.07, "PBEsol": -0.95, "LDA": -0.6, "RPBE": -1.99}, {"member": "PbZr₀.₅Ti₀.₅O₃", "note": "Its cell has 32 Å², with an electrode strained by up to 1%. It has no rotation axis, so its faces can slide as they relax. It has doubts on the k-mesh.", "r²SCAN+rVV10": -0.71, "PBEsol": -0.65, "LDA": -0.49, "RPBE": -1.17}], "agreement": {"margin": 0.03, "all methods": {"on_each_member's_sign": {"agree": 2, "disagree": 0}, "on_each_pair's_order": {"agree": 1, "disagree": 0}}, "PBEsol against r²SCAN+rVV10": {"on_each_member's_sign": {"agree": 2, "disagree": 0}, "on_each_pair's_order": {"agree": 1, "disagree": 0}, "mean_difference": 0.09, "mean_absolute_difference_as_percent_of_the_mean_size": 10.1, "mean_absolute_difference_in_changes_between_members_as_percent_of_their_mean_size": 16.7}, "LDA against r²SCAN+rVV10": {"on_each_member's_sign": {"agree": 2, "disagree": 0}, "on_each_pair's_order": {"agree": 1, "disagree": 0}, "mean_difference": 0.345, "mean_absolute_difference_as_percent_of_the_mean_size": 38.8, "mean_absolute_difference_in_changes_between_members_as_percent_of_their_mean_size": 69.4}, "RPBE against r²SCAN+rVV10": {"on_each_member's_sign": {"agree": 2, "disagree": 0}, "on_each_pair's_order": {"agree": 1, "disagree": 0}, "mean_difference": -0.69, "mean_absolute_difference_as_percent_of_the_mean_size": 77.5, "mean_absolute_difference_in_changes_between_members_as_percent_of_their_mean_size": 127.8}}}]}